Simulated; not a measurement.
{"formula": "Cs2KTiF6", "space_group": "Immm", "property": "dielectric response", "method": {"name": "r²SCAN+U (U = 1.4 eV on Ti) finite displacements for the vibrations and the Born charges, by forces and Berry phases, and HSE06 perturbation theory for the electronic permittivity, at 0 K, in its magnetic order", "program": "dft", "known_error": "In our tests of this method on magnetic insulators in which HSE06 gave a value, most of them with a U, the electronic permittivity was typically 5% from the measured one (12 crystals, whose mean errors reached 10%), and the static one typically 7% (15, many measured at room temperature, whose mean errors reached 21%)."}, "notes": ["Perturbation theory here doesn't take r²SCAN with spin, so the electronic permittivity is HSE06's, on the same structure.", "The indices and the reflectance, at normal incidence, hold well below the gap and above the vibrations, and the polarisability is by Clausius and Mossotti's relation. A single permittivity is a mean over directions, and the single index and the reflectance follow from the mean electronic permittivity. The principal indices are listed lowest first, and the birefringence is their spread.", "Tensors have x along a and y in the plane of a and b, and a Born tensor is that of the atom at its site's listed position, with a row for each direction of the field. An element's sites are numbered in the structure's order.", "The listed frequencies are harmonic, at Γ and transverse, with each degenerate set given once. Stability away from Γ wasn't calculated.", "The remaining notes are on the crystal's structure and ground state.", "In our tests on five chlorides and bromides, the gap in r²SCAN with a U was up to 1.5 eV too narrow. We have tested no fluoride, whose gap may be several eV too narrow.", "r²SCAN+U can choose the wrong magnetic order, or give one to a crystal that really has none.", "A U can give moments to a compound with one d electron that really has none, as it does the metal SrVO₃, and VO₂, whose ions really pair.", "With a U, an order of the d orbitals can distort a crystal far more than it really does."], "caution": "The crystal's structure or ground state is in some doubt; see the notes after the results.", "structure": {"cell": {"a": 6.371, "b": 6.472, "c": 9.158}, "sites": [["Cs", "4i", 0, 0, 0.2513], ["K", "2b", 0, 0.5, 0.5], ["Ti", "2d", 0.5, 0, 0.5], ["F", "4j", 0.5, 0, 0.2803], ["F", "8n", 0.2142, 0.2798, 0]], "relaxed_in": "r²SCAN+U (U = 1.4 eV on Ti)", "starting_structure": "a measured one from the Crystallography Open Database"}, "values": {"static_permittivity": 7.46, "electronic_permittivity": 2.2, "ionic_permittivity": 5.26, "refractive_index": 1.48, "principal_refractive_indices": [1.482, 1.483, 1.486], "birefringence": 0.003, "reflectance_below_the_gap": 0.038, "electronic_polarisability_Å3_per_formula_unit": 12.9, "static_permittivity_tensor": [[7.63, 0, 0], [0, 7.8, 0], [0, 0, 6.96]], "electronic_permittivity_tensor": [[2.21, 0, 0], [0, 2.2, 0], [0, 0, 2.2]], "born_charges_e": [{"site": "Cs", "mean": 1.33, "tensor": [[1.35, 0, 0], [0, 1.32, 0], [0, 0, 1.31]]}, {"site": "K", "mean": 1.29, "tensor": [[1.29, 0, 0], [0, 1.28, 0], [0, 0, 1.29]]}, {"site": "Ti", "mean": 3.23, "tensor": [[3.24, 0, 0], [0, 3.36, 0], [0, 0, 3.08]]}, {"site": "F1", "mean": -1.19, "tensor": [[-0.93, 0, 0], [0, -0.98, 0], [0, 0, -1.66]]}, {"site": "F2", "mean": -1.2, "tensor": [[-1.34, 0.39, 0], [0.38, -1.33, 0], [0, 0, -0.92]]}], "infrared_active_frequencies_cm-1": [78, 82, 82, 138, 143, 163, 164, 167, 258, 267, 269, 460, 468, 491], "permittivity_that_each_adds": [1.17, 1.05, 0.95, 0.06, 0.17, 0.4, 0.4, 0.33, 0.04, 0.03, 0.02, 0.21, 0.21, 0.2], "other_optical_frequencies_cm-1": [54, 58, 63, 63, 63, 67, 124, 156, 174, 211, 233, 398, 516], "highest_polar_longitudinal_frequency_cm-1": 561}, "ground_state": {"method": "r²SCAN+U", "program": "dft", "energy_above_hull_meV_per_atom": 0, "magnetic_order": "ferromagnetic", "kind_of_order_is_decided_in_this_method": false}, "notes_on_the_results": {"notes": ["Of the 5.26 that the ions add to the mean permittivity, 1.17 comes from the vibration at 78 cm⁻¹ (kinetic energy 43% Cs, 37% F and 12% Ti), 1.05 from that at 82 cm⁻¹ (43% Cs, 37% F and 12% Ti) and 0.95 from that at 82 cm⁻¹ (43% Cs, 36% F and 12% Ti). The polar vibrations' mean frequency, weighted by what each adds and taken over inverse squares, is 98 cm⁻¹.", "The lowest optical vibration's kinetic energy is 82% F and 18% Cs, and the highest one's 100% F.", "The structure's symmetry forbids piezoelectricity.", "For comparison, the crystal was relaxed again and calculated wholly in PBEsol, with a U of 4 eV on Ti. Its volume there is 0.7% smaller. Its gap on the k-mesh is then 3.05 eV. That gives a mean electronic permittivity of 2.36 and a static one of 9.55, with the lowest vibration at 26 cm⁻¹. That relaxation, and any run in PBEsol with phonons or Berry phases, count in this record's times, but not in its values.", "The remaining notes are on the crystal's structure and ground state.", "The crystal's relaxation began in space group Fm-3m with 10 atoms in the primitive cell, and didn't keep that symmetry.", "The magnetic order is undecided, since the lowest states are too close to rank with confidence."]}, "run_times": {"this_property": ["r²SCAN+U finite-difference Γ-point phonons with their ground state (10 atoms, 72 k-points, spin-polarised): 5.1 min on 16 vCPUs (AMD EPYC).", "r²SCAN+U single point with Berry-phase polarisation, 11 runs (10 atoms, 5×5×5 k-mesh, spin-polarised): 16 to 47 s each on 4 vCPUs (AMD EPYC), summing to 5.0 min.", "r²SCAN+U single point with Berry-phase polarisation, 4 runs (10 atoms, 5×5×5 k-mesh, spin-polarised): 18 to 28 s each on 16 vCPUs (AMD EPYC), summing to 90 s.", "HSE06 single point (10 atoms, 3×3×3 k-mesh, spin-polarised): 45 s on 16 vCPUs (AMD EPYC).", "HSE06 DFPT permittivity and Born charges with their ground state (10 atoms, 3×3×3 k-mesh, further k-points of its own for the field's response, spin-polarised): 2.5 min on 16 vCPUs (AMD EPYC).", "PBEsol+U single point, 4 runs (10 atoms, spin-polarised): from 5 s (3×3×3 k-mesh, light settings) to 7 s (48 k-points) on 4 vCPUs (AMD EPYC), summing to 25 s.", "PBEsol+U search for the lowest filling of the orbitals, 2 runs (10 atoms, 16 k-points, spin-polarised, light settings): 4 to 21 s each on 4 vCPUs (AMD EPYC).", "PBEsol+U relaxation (10 atoms, 48 k-points, spin-polarised, 7 steps): 13 s on 4 vCPUs (AMD EPYC).", "PBEsol+U relaxation (10 atoms, 192 k-points, spin-polarised, 2 steps): 9 s on 16 vCPUs (AMD EPYC).", "PBEsol+U single point with band energies (10 atoms, 192 k-points, bands at 76 k-points, spin-polarised): 11 s on 16 vCPUs (AMD EPYC).", "PBEsol+U single point with band energies (10 atoms, 192 k-points, bands at 4 k-points, spin-polarised): 14 s on 4 vCPUs (AMD EPYC).", "PBEsol+U DFPT Γ-point phonons, permittivity and Born charges with their ground state (10 atoms, 48 k-points, spin-polarised): 58 s on 16 vCPUs (AMD EPYC).", "Together these used 3.4 vCPU-hours."]}}